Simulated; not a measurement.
{"formula": "MnPt", "space_group": "P4/mmm", "property": "formation and cohesive energy", "units": {"formation energy": "eV per atom", "cohesive energy": "eV per atom"}, "notes": ["The measured volume is a single paper's, mostly at room temperature, and other papers' can differ from it by 1 or 2%.", "These energies are for 0 K, without zero-point motion, and without spin–orbit coupling unless their method names it.", "The starting structure is a measured one from the Crystallography Open Database, with 2 atoms in the primitive cell.", "Each ground state has the lowest of a few collinear magnetic orders, which needn't be the real crystal's.", "A method without structure_from relaxed the crystal itself. Its time sums all of its runs on this crystal, with any search of magnetic orders. A method with structure_from starts from that ground state, whose runs its time leaves out, and so does one with relaxed_again_from, which then relaxes the crystal by its own method. Runs on elements and free atoms, which many crystals share, are mostly left out too. Machines differ, so like runs' times can differ severalfold. K-points are counted before symmetry."], "calculated": {"learned potentials": [{"method": "MACE-MPA-0 (a learned potential that was trained on PBE), at its own relaxed structure and not DFT's", "program": "UPET 0.3.1; MACE 0.3.16; ASE 3.30", "values": {"formation energy": -0.36}, "vCPU_hours": 0.29, "longest_run": "The learned potentials MACE-MPA-0, PET-MAD, PET-OMat and PET-OMATPES, relaxation in each (4 atoms): 36 s on 4 vCPUs (AMD EPYC)", "time_is_shared_with": ["PET-OMATPES", "PET-OMat"]}, {"method": "PET-OMat (a learned potential that was trained on PBE), at its own relaxed structure and not DFT's", "program": "UPET 0.3.1; MACE 0.3.16; ASE 3.30", "values": {"formation energy": -0.34}, "vCPU_hours": 0.29, "longest_run": "The learned potentials MACE-MPA-0, PET-MAD, PET-OMat and PET-OMATPES, relaxation in each (4 atoms): 36 s on 4 vCPUs (AMD EPYC)", "time_is_shared_with": ["PET-OMATPES", "MACE-MPA-0"]}, {"method": "PET-OMATPES (a learned potential that was trained on r²SCAN), at its own relaxed structure and not DFT's", "program": "UPET 0.3.1; MACE 0.3.16; ASE 3.30", "notes": ["In our tests against r²SCAN, PET-OMATPES's formation energies were typically 0.05 eV too low for each Mn (with a scatter of 0.07)."], "values": {"formation energy": -0.74}, "vCPU_hours": 0.29, "longest_run": "The learned potentials MACE-MPA-0, PET-MAD, PET-OMat and PET-OMATPES, relaxation in each (4 atoms): 36 s on 4 vCPUs (AMD EPYC)", "time_is_shared_with": ["PET-OMat", "MACE-MPA-0"]}], "the local density approximation": [{"method": "LDA", "program": "our DFT code", "notes": ["Its PAW files were made for PBE, and in tests two programs' LDA formation energies typically differed by 0.01 eV per atom, and by 0.02 in oxides."], "values": {"formation energy": -0.244}, "volume_above_measured_percent": -8.1, "magnetic_order": "antiferromagnetic", "vCPU_hours": 0.21, "longest_run": "Our DFT code, LDA relaxation (2 atoms, 7,514 k-points, spin-polarised, 6 steps): 19 s on 4 vCPUs (AMD EPYC)"}], "GGAs": [{"method": "AM05", "program": "VASP 6.6.1", "values": {"formation energy": -0.408}, "volume_above_measured_percent": -5.3, "magnetic_order": "antiferromagnetic", "notes_on_the_results": {"notes": ["Its formation energy is from fcc Mn (space group Fm-3m, not its usual form) and fcc Pt (space group Fm-3m)."]}}, {"method": "BLYP", "program": "our DFT code", "values": {"formation energy": -0.491}, "volume_above_measured_percent": 5.3, "magnetic_order": "antiferromagnetic", "vCPU_hours": 0.47, "longest_run": "Our DFT code, BLYP relaxation (2 atoms, 6,292 k-points, spin-polarised, 5 steps): 21 s on 4 vCPUs (AMD EPYC)"}, {"method": "PBE", "program": "VASP 6.6.1", "values": {"formation energy": -0.472}, "volume_above_measured_percent": -0.1, "magnetic_order": "antiferromagnetic"}, {"method": "PBE", "program": "our DFT code", "values": {"formation energy": -0.471}, "volume_above_measured_percent": -0.2, "magnetic_order": "antiferromagnetic", "vCPU_hours": 0.27, "longest_run": "Our DFT code, PBE relaxation (2 atoms, 6,656 k-points, spin-polarised, 6 steps): 26 s on 4 vCPUs (AMD EPYC)"}, {"method": "PBEsol", "program": "our DFT code", "values": {"formation energy": -0.38}, "volume_above_measured_percent": -4.8, "magnetic_order": "antiferromagnetic", "vCPU_hours": 0.26, "longest_run": "Our DFT code, PBEsol single point with band energies (4 atoms, 3,718 k-points, bands at 322 k-points, spin-polarised): 22 s on 4 vCPUs (AMD EPYC)"}, {"method": "PBEsol", "program": "VASP 6.6.1", "values": {"formation energy": -0.38}, "volume_above_measured_percent": -4.8, "magnetic_order": "antiferromagnetic"}, {"method": "revPBE", "program": "our DFT code", "values": {"formation energy": -0.536}, "volume_above_measured_percent": 1.9, "magnetic_order": "antiferromagnetic", "vCPU_hours": 0.32, "longest_run": "Our DFT code, revPBE relaxation (2 atoms, 6,292 k-points, spin-polarised, 6 steps): 24 s on 4 vCPUs (AMD EPYC)"}, {"method": "RPBE", "program": "our DFT code", "values": {"formation energy": -0.559}, "volume_above_measured_percent": 2.7, "magnetic_order": "antiferromagnetic", "vCPU_hours": 0.38, "longest_run": "Our DFT code, RPBE relaxation (4 atoms, 640 k-points, spin-polarised, 13 steps): 24 s on 4 vCPUs (AMD EPYC)"}], "GGAs with dispersion forces": [{"method": "BEEF-vdW", "program": "VASP 6.6.1", "values": {"formation energy": -0.556}, "volume_above_measured_percent": 3.1, "magnetic_order": "antiferromagnetic", "notes_on_the_results": {"notes": ["Its formation energy is from α-Mn (space group I-43m, taken as ferrimagnetic, unlike the real metal) and fcc Pt (space group Fm-3m, ferromagnetic in BEEF-vdW, unlike the real metal)."]}}, {"method": "optB86b-vdW", "program": "VASP 6.6.1", "values": {"formation energy": -0.468}, "volume_above_measured_percent": -2.3, "magnetic_order": "antiferromagnetic"}, {"method": "optB88-vdW", "program": "VASP 6.6.1", "values": {"formation energy": -0.481}, "volume_above_measured_percent": -0.2, "magnetic_order": "antiferromagnetic"}, {"method": "PBE+D3", "program": "our DFT code", "values": {"formation energy": -0.449}, "volume_above_measured_percent": -3.4, "magnetic_order": "antiferromagnetic", "vCPU_hours": 0.3, "longest_run": "Our DFT code, PBE+D3 single point with band energies (4 atoms, 3,718 k-points, bands at 333 k-points, spin-polarised): 28 s on 4 vCPUs (AMD EPYC)"}, {"method": "rev-vdW-DF2", "program": "VASP 6.6.1", "values": {"formation energy": -0.457}, "volume_above_measured_percent": -2.2, "magnetic_order": "antiferromagnetic"}, {"method": "revPBE+D3", "program": "our DFT code", "values": {"formation energy": -0.456}, "volume_above_measured_percent": -4.3, "magnetic_order": "antiferromagnetic", "vCPU_hours": 0.29, "longest_run": "Our DFT code, revPBE+D3 single point with band energies (4 atoms, 3,718 k-points, bands at 322 k-points, spin-polarised): 26 s on 4 vCPUs (AMD EPYC)"}, {"method": "rVV10", "program": "VASP 6.6.1", "values": {"formation energy": -0.41}, "volume_above_measured_percent": 1.9, "magnetic_order": "antiferromagnetic"}, {"method": "vdW-DF-cx", "program": "VASP 6.6.1", "values": {"formation energy": -0.456}, "volume_above_measured_percent": -3.7, "magnetic_order": "antiferromagnetic", "notes_on_the_results": {"notes": ["Its formation energy is from antiferromagnetic fcc Mn (space group Fm-3m, not its usual form) and fcc Pt (space group Fm-3m)."]}}, {"method": "vdW-DF2", "program": "VASP 6.6.1", "values": {"formation energy": -0.471}, "volume_above_measured_percent": 9.1, "magnetic_order": "antiferromagnetic"}, {"method": "vdW-DF3-opt2", "program": "VASP 6.6.1", "values": {"formation energy": -0.447}, "volume_above_measured_percent": -2.5, "magnetic_order": "antiferromagnetic", "notes_on_the_results": {"notes": ["Its formation energy is from antiferromagnetic fcc Mn (space group Fm-3m, not its usual form) and fcc Pt (space group Fm-3m)."]}}, {"method": "BEEF-vdW, with its ensemble's spread", "program": "VASP 6.6.1", "relaxed_again_from": "r²SCAN", "magnetic_order_of_its_ground_state": "antiferromagnetic", "uncertainty_of_the_calculation": {"formation energy": 0.18}, "values": {"formation energy": -0.556}}], "meta-GGAs": [{"method": "LAK", "program": "VASP 6.6.1", "values": {"formation energy": -0.758}, "volume_above_measured_percent": 6.0, "magnetic_order": "antiferromagnetic", "notes_on_the_results": {"notes": ["Its formation energy is from antiferromagnetic δ-Mn (space group Im-3m, not its usual form) and fcc Pt (space group Fm-3m, ferromagnetic in LAK, unlike the real metal)."]}}, {"method": "MS2", "program": "VASP 6.6.1", "notes": ["In our tests on magnetic metals, MS2's runs in VASP on one structure settled in states up to 0.17 eV per atom apart."], "values": {"formation energy": -0.637}, "volume_above_measured_percent": -2.6, "magnetic_order": "antiferromagnetic", "notes_on_the_results": {"notes": ["Its formation energy is from antiferromagnetic distorted δ-Mn (space group I4/mmm, not its usual form) and fcc Pt (space group Fm-3m)."]}}, {"method": "revTPSS", "program": "VASP 6.6.1", "notes": ["In our tests this functional took one or more elements, which it isn't run on, to energies that seem too low by over 0.1 eV per atom. A compound could do the same."], "values": {"formation energy": -0.514}, "volume_above_measured_percent": -3.6, "magnetic_order": "antiferromagnetic"}, {"method": "r²SCAN", "program": "our DFT code", "values": {"formation energy": -0.76, "cohesive energy": 5.21}, "volume_above_measured_percent": 0.3, "magnetic_order": "antiferromagnetic", "vCPU_hours": 0.6, "longest_run": "Our DFT code, r²SCAN single point (8 atoms, 432 k-points, spin-polarised, light settings): 34 s on 4 vCPUs (Intel Xeon)", "notes_on_the_results": {"notes": ["Its formation energy is from antiferromagnetic δ-Mn (space group Im-3m, lower in r²SCAN than its usual form) and fcc Pt (space group Fm-3m)."]}}, {"method": "r²SCAN", "program": "VASP 6.6.1", "values": {"formation energy": -0.763, "cohesive energy": 5.2}, "volume_above_measured_percent": 0.4, "magnetic_order": "antiferromagnetic", "notes_on_the_results": {"notes": ["Its formation energy is from antiferromagnetic δ-Mn (space group Im-3m, lower in r²SCAN than its usual form) and fcc Pt (space group Fm-3m)."]}}, {"method": "r²SCAN+D3", "program": "our DFT code", "values": {"formation energy": -0.753}, "volume_above_measured_percent": -1.2, "magnetic_order": "antiferromagnetic", "vCPU_hours": 0.41, "longest_run": "Our DFT code, r²SCAN+D3 single point (8 atoms, 432 k-points, spin-polarised, light settings): 18 s on 4 vCPUs (AMD EPYC)", "notes_on_the_results": {"notes": ["Its formation energy is from antiferromagnetic δ-Mn (space group Im-3m, not its usual form) and fcc Pt (space group Fm-3m)."]}}, {"method": "r²SCAN+D4", "program": "our DFT code", "values": {"formation energy": -0.757}, "volume_above_measured_percent": -0.6, "magnetic_order": "antiferromagnetic", "vCPU_hours": 0.43, "longest_run": "Our DFT code, r²SCAN+D4 relaxation (4 atoms, 3,528 k-points, spin-polarised, 5 steps): 20 s on 16 vCPUs (Intel Xeon)", "notes_on_the_results": {"notes": ["Its formation energy is from antiferromagnetic δ-Mn (space group Im-3m, not its usual form) and fcc Pt (space group Fm-3m)."]}}, {"method": "r²SCAN+rVV10", "program": "our DFT code", "values": {"formation energy": -0.755, "cohesive energy": 5.55}, "volume_above_measured_percent": -1.0, "magnetic_order": "antiferromagnetic", "vCPU_hours": 0.52, "longest_run": "Our DFT code, r²SCAN+rVV10 relaxation (2 atoms, 2,880 k-points, spin-polarised, 6 steps): 18 s on 4 vCPUs (AMD EPYC)", "notes_on_the_results": {"notes": ["Its formation energy is from antiferromagnetic δ-Mn (space group Im-3m, lower in r²SCAN+rVV10 than its usual form) and fcc Pt (space group Fm-3m)."]}}, {"method": "SCAN", "program": "VASP 6.6.1", "values": {"formation energy": -0.805}, "volume_above_measured_percent": -2.5, "magnetic_order": "antiferromagnetic", "notes_on_the_results": {"notes": ["Its formation energy is from antiferromagnetic δ-Mn (space group Im-3m, not its usual form) and fcc Pt (space group Fm-3m, ferromagnetic in SCAN, unlike the real metal)."]}}, {"method": "r²SCAN+rVV10, corrected for spin–orbit coupling", "program": "our DFT code", "structure_from": "r²SCAN+rVV10", "spin_orbit_shift_from": {"formation energy": "r²SCAN+rVV10+SOC in our DFT code", "cohesive energy": "r²SCAN+rVV10+SOC in our DFT code"}, "values": {"formation energy": -0.735, "cohesive energy": 5.26}, "vCPU_hours": 0.3, "longest_run": "Our DFT code, r²SCAN+rVV10+SOC single point with density of states (4 atoms, 2,304 k-points): 68 s on 16 vCPUs (Intel Xeon)", "notes_on_the_results": {"notes": ["Its formation energy is from antiferromagnetic δ-Mn (space group Im-3m, lower in r²SCAN+rVV10 than its usual form) and fcc Pt (space group Fm-3m)."]}}, {"method": "r²SCAN, corrected for spin–orbit coupling", "program": "our DFT code", "structure_from": "r²SCAN", "spin_orbit_shift_from": {"formation energy": "r²SCAN+SOC in our DFT code", "cohesive energy": "r²SCAN+SOC in our DFT code"}, "values": {"formation energy": -0.739, "cohesive energy": 4.93}, "vCPU_hours": 0.21, "longest_run": "Our DFT code, r²SCAN+SOC single point with density of states (4 atoms, 2,304 k-points): 47 s on 16 vCPUs (Intel Xeon)", "notes_on_the_results": {"notes": ["Its formation energy is from antiferromagnetic δ-Mn (space group Im-3m, lower in r²SCAN than its usual form) and fcc Pt (space group Fm-3m)."]}}], "hybrid functionals": [{"method": "B3LYP", "program": "our DFT code", "values": {"formation energy": -0.881}, "volume_above_measured_percent": 7.2, "magnetic_order": "antiferromagnetic", "vCPU_hours": 12, "longest_run": "Our DFT code, B3LYP relaxation (4 atoms, 864 k-points, spin-polarised, 7 steps): 14 min on 16 vCPUs (AMD EPYC)", "notes_on_the_results": {"notes": ["Its formation energy is from antiferromagnetic δ-Mn (space group Im-3m, not its usual form) and fcc Pt (space group Fm-3m, ferromagnetic in the lowest state that our search found in B3LYP, unlike the real metal)."]}}, {"method": "HSE06", "program": "our DFT code", "values": {"formation energy": -0.86}, "volume_above_measured_percent": 3.0, "magnetic_order": "antiferromagnetic", "vCPU_hours": 8.5, "longest_run": "Our DFT code, HSE06 relaxation (4 atoms, 864 k-points, spin-polarised, 5 steps): 11 min on 16 vCPUs (Intel Xeon)", "notes_on_the_results": {"notes": ["Its formation energy is from antiferromagnetic δ-Mn (space group Im-3m, not its usual form) and fcc Pt (space group Fm-3m, ferromagnetic in the lowest state that our search found in HSE06, unlike the real metal; the moments lower it by about 40 meV per atom)."]}}, {"method": "HSEsol", "program": "our DFT code", "values": {"formation energy": -0.873}, "volume_above_measured_percent": -0.1, "magnetic_order": "antiferromagnetic", "vCPU_hours": 7.1, "longest_run": "Our DFT code, HSEsol relaxation (4 atoms, 864 k-points, spin-polarised, 5 steps): 7.5 min on 16 vCPUs (AMD EPYC)", "notes_on_the_results": {"notes": ["Its formation energy is from antiferromagnetic δ-Mn (space group Im-3m, not its usual form) and fcc Pt (space group Fm-3m, ferromagnetic in the lowest state that our search found in HSEsol, unlike the real metal)."]}}, {"method": "PBE0", "program": "our DFT code", "values": {"formation energy": -0.882}, "volume_above_measured_percent": 3.0, "magnetic_order": "antiferromagnetic", "vCPU_hours": 12, "longest_run": "Our DFT code, PBE0 relaxation (4 atoms, 864 k-points, spin-polarised, 5 steps): 23 min on 16 vCPUs (Intel Xeon)", "notes_on_the_results": {"notes": ["Its formation energy is from antiferromagnetic δ-Mn (space group Im-3m, not its usual form) and fcc Pt (space group Fm-3m, ferromagnetic in the lowest state that our search found in PBE0, unlike the real metal)."]}}, {"method": "r²SCANh", "program": "our DFT code", "values": {"formation energy": -0.843}, "volume_above_measured_percent": 1.5, "magnetic_order": "antiferromagnetic", "vCPU_hours": 8.5, "longest_run": "Our DFT code, r²SCANh relaxation (2 atoms, 1,728 k-points, spin-polarised, 5 steps): 14 min on 16 vCPUs (Intel Xeon)", "notes_on_the_results": {"notes": ["Its formation energy is from antiferromagnetic δ-Mn (space group Im-3m, not its usual form) and fcc Pt (space group Fm-3m, ferromagnetic in the lowest state that our search found in r²SCANh, unlike the real metal)."]}}, {"method": "HSE06, corrected for spin–orbit coupling", "program": "our DFT code", "structure_from": "HSE06", "spin_orbit_shift_from": {"formation energy": "r²SCAN+SOC in our DFT code"}, "values": {"formation energy": -0.836}, "vCPU_hours": 0.31, "longest_run": "Our DFT code, r²SCAN+SOC single point with density of states (4 atoms, 2,304 k-points): 70 s on 16 vCPUs (Intel Xeon)", "notes_on_the_results": {"notes": ["Its formation energy is from antiferromagnetic δ-Mn (space group Im-3m, not its usual form) and fcc Pt (space group Fm-3m, ferromagnetic in the lowest state that our search found in HSE06, unlike the real metal; the moments lower it by about 40 meV per atom)."]}}], "the RPA": [{"method": "RPA", "program": "VASP 6.6.1", "structure_from": "r²SCAN", "magnetic_order_of_its_ground_state": "antiferromagnetic", "qualified_as": {"formation energy": "from α-Mn"}, "uncertainty_of_the_calculation": {"formation energy": 0.05, "cohesive energy": 0.15}, "notes": ["In our two tests on magnetic alloys the RPA was no surer than r²SCAN.", "The RPA's orbitals, r²SCAN's and not PBEsol's, were chosen here partly because they matched measured energies and volumes slightly better, in tests that may have included this crystal."], "values": {"formation energy": -0.73, "cohesive energy": 4.75}}]}, "without_a_value": [{"methods": ["PBE+U in our DFT code"], "why": "Our set-up doesn't run it: PBE+U's Hubbard U and elements' energies were fitted to oxides, and don't hold in an alloy."}, {"methods": ["r²SCAN-L in VASP"], "why": "Our set-up doesn't run it."}, {"methods": ["AFQMC on cohesion, on r²SCAN in our DFT code"], "why": "Our set-up doesn't run it: As it's set up here, AFQMC walks closed shells at one k-point, so it takes only an insulator without moments, and this crystal isn't one."}, {"methods": ["diffusion Monte Carlo on cohesion, on r²SCAN in our DFT code"], "why": "Our set-up doesn't run it: As it's set up here, diffusion Monte Carlo takes only an insulator without moments, and this crystal isn't one."}], "notes_on_the_results": {"notes_on_several_methods": [{"methods": ["BLYP", "PBE", "PBEsol", "revPBE", "RPBE"], "note": "Its formation energy is from α-Mn (space group I-43m, taken as ferrimagnetic, unlike the real metal) and fcc Pt (space group Fm-3m)."}, {"methods": ["optB86b-vdW", "optB88-vdW", "PBE+D3", "rev-vdW-DF2", "revPBE+D3", "rVV10", "vdW-DF2", "revTPSS"], "note": "Its formation energy is from antiferromagnetic γ-Mn (space group I4/mmm, not its usual form) and fcc Pt (space group Fm-3m)."}]}}